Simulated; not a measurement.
{"formula": "La6Ni3Cu", "space_group": "P2_1/m", "property": "electric field gradients and quadrupole couplings", "method": {"name": "r²SCAN", "program": "our DFT code", "known_error": "In our tests on 74 crystals, none a known magnet or with a U, 83 quadrupole couplings lay typically 10% from the measured ones, but small ones can be far off, and in four salts with nearly degenerate d orbitals Fe's Mössbauer splittings were mostly 1.6 to 3 times too large."}, "notes": ["The gradients are for atoms at rest. Vzz is the tensor's principal value of largest size. A coupling is the size of eQVzz/h, for the isotope's tabulated quadrupole moment Q (Stone, IAEA, INDC(NDS)-0833, 2021). A site's number counts its element's sites in the structure's order.", "The gradients are those of the magnetic state, whose order, uneven filling of the orbitals or slight distortion can give a site a gradient or an asymmetry that the structure's symmetry forbids. Where it makes a site's atoms differ, the largest is given. An NQR line leaves out the hyperfine field of that order, which would split it."], "caution": "Some of these results are doubtful; see the notes after them.", "structure": {"cell": {"a": 10.738, "b": 3.881, "c": 14.3, "beta": 110.71}, "sites": [["La", "2e", -0.0024, 0.25, 0.1164], ["La", "2e", 0.2771, 0.25, 0.821], ["La", "2e", 0.3227, 0.25, 0.5872], ["La", "2e", 0.3312, 0.25, 0.3294], ["La", "2e", 0.6514, 0.25, 0.9107], ["La", "2e", 0.9548, 0.25, 0.6068], ["Ni", "2e", 0.1735, 0.25, 0.9914], ["Ni", "2e", 0.5753, 0.25, 0.5215], ["Ni", "2e", 0.8382, 0.25, 0.3408], ["Cu", "2e", 0.5538, 0.25, 0.2367]], "relaxed_in": "r²SCAN", "starting_structure": "a calculated one from the Alexandria database"}, "values": {"sites": {"La1": {"Vzz_1e21_V_per_m2": -10.9, "asymmetry": 0.3, "isotope": "139La", "quadrupole_coupling_size_MHz": 54.4, "highest_NQR_line_MHz": 11.6}, "La2": {"Vzz_1e21_V_per_m2": 8.45, "asymmetry": 0.7, "isotope": "139La", "quadrupole_coupling_size_MHz": 42.1, "highest_NQR_line_MHz": 8.55}, "La3": {"Vzz_1e21_V_per_m2": 7.96, "asymmetry": 0.21, "isotope": "139La", "quadrupole_coupling_size_MHz": 39.6, "highest_NQR_line_MHz": 8.46}, "La4": {"Vzz_1e21_V_per_m2": -2.24, "asymmetry": 0.84, "isotope": "139La", "quadrupole_coupling_size_MHz": 11.2, "highest_NQR_line_MHz": 2.21}, "La5": {"Vzz_1e21_V_per_m2": -4.38, "asymmetry": 0.97, "isotope": "139La", "quadrupole_coupling_size_MHz": 21.8, "highest_NQR_line_MHz": 4.21}, "La6": {"Vzz_1e21_V_per_m2": -4.01, "asymmetry": 0.62, "isotope": "139La", "quadrupole_coupling_size_MHz": 20.0, "highest_NQR_line_MHz": 4.1}, "Ni1": {"Vzz_1e21_V_per_m2": -10.2, "asymmetry": 0.11, "isotope": "61Ni", "quadrupole_coupling_size_MHz": 40.0, "highest_NQR_line_MHz": 20.0}, "Ni2": {"Vzz_1e21_V_per_m2": 5.07, "asymmetry": 0.63, "isotope": "61Ni", "quadrupole_coupling_size_MHz": 19.9, "highest_NQR_line_MHz": 10.6}, "Ni3": {"Vzz_1e21_V_per_m2": 5.76, "asymmetry": 0.73, "isotope": "61Ni", "quadrupole_coupling_size_MHz": 22.6, "highest_NQR_line_MHz": 12.3}, "Cu": {"Vzz_1e21_V_per_m2": -2.39, "asymmetry": 0.2, "Vzz_axis": "at 17° to its shortest bond (to Ni)", "isotope": "63Cu", "quadrupole_coupling_size_MHz": 12.7, "highest_NQR_line_MHz": 6.41}}}, "ground_state": {"method": "r²SCAN", "program": "our DFT code", "energy_above_hull_meV_per_atom": 55, "magnetic_order": "ferromagnetic", "kind_of_order_is_decided_in_this_method": false}, "notes_on_the_results": {"notes": ["By Löwdin's projections, Cu's d orbitals hold 9.69 electrons, and dxy + dx²−y² − (dxz + dyz)/2 − dz² is 0.00, with z along the axis of Vzz. These counts move charge from anions to cations, so they compare only between sites with like neighbours, and to about 0.03 electron. A positive imbalance makes Vzz more positive, but uneven p orbitals, which aren't counted, often outweigh it.", "The gradient at Ni1, Ni2 and Ni3 is less sure than the known error says. In our repeats of gradients over 0.3 × 10²¹ V/m² that passed our other checks, our DFT code's and VASP's sizes differed by over a quarter at 17 of 48 sites of Ni and 12 of 44 of Ir, against 4% of all others.", "At La1, La2, La3, La4, La5, La6, Ni1, Ni2 and Ni3, a coarser mesh of k-points may change the gradient by up to a quarter, or by 0.04 × 10²¹ V/m² where it is small.", "Where the asymmetry is near 1, Vzz's sign and axis say little.", "The remaining notes are on the crystal's structure and ground state.", "The magnetic order is undecided, since a rougher run with opposed spins, which are slight within the atomic spheres, ended near or below parallel spins and wasn't followed up. DFT often gives a metal weak moments that the real one lacks, so this one's may not be real."]}, "run_times": {"this_property": ["Our DFT code, r²SCAN single point with electric field gradients, 2 runs (20 atoms, spin-polarised): 8.2 min (168 k-points) and 12 min (320 k-points) on 16 vCPUs (Intel Xeon).", "Our DFT code, r²SCAN single point (20 atoms, 168 k-points, spin-polarised): 8.2 min on 16 vCPUs (Intel Xeon).", "Together these used 7.5 vCPU-hours."]}}